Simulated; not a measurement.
{"formula": "ZnSO4", "space_group": "Pnma", "property": "point defect", "of": {"defect": "interstitial Cu"}, "method": {"name": "r²SCAN supercell at one k-point, searched from several starting structures in PBEsol, corrected for its size, and set against HSE06's band edges", "program": "VASP 6.6.1, with our DFT code for the band edges and the permittivity, and pydefect 0.10.1 for the correction", "known_error": "Twenty-nine levels of Ti to Cu, nearly all in tetrahedral semiconductors, were 0.2 eV from measured ones on average, but both in gaps of over 3.5 eV were 0.8 too high; formation energies were 0.5 eV off for Schottky and Frenkel pairs, nearly all in halides, and a like calculation of neutral oxygen vacancies was 0.8 eV off."}, "notes": ["The remaining notes are on the crystal's structure and ground state.", "The gap in r²SCAN is typically 20 to 30% too narrow, by our tests."], "caution": "Some of these results are doubtful; see the notes after them.", "structure": {"cell": {"a": 8.615, "b": 6.678, "c": 4.763}, "sites": [["Zn", "4a", 0, 0, 0], ["S", "4c", 0.1785, 0.25, 0.4709], ["O", "4c", 0.1261, 0.25, 0.7676], ["O", "4c", 0.353, 0.25, 0.453], ["O", "8d", 0.125, 0.0663, 0.3331]], "relaxed_in": "r²SCAN", "starting_structure": "a measured one from the Crystallography Open Database"}, "values": {"host_band_gap_eV": 6.23, "stable_charges": [3, 2, 1, 0], "further_charges_may_be_stable": true, "transition_levels": [{"charges": "+3/+2", "above_valence_band_eV": 0.21, "below_conduction_band_eV": 6.02}, {"charges": "+2/+1", "above_valence_band_eV": 2.4, "below_conduction_band_eV": 3.83}, {"charges": "+1/0", "above_valence_band_eV": null, "below_conduction_band_eV": null}], "formation_energy_with_fermi_level_at_valence_band_top_eV": {"+3": -4.3, "+2": -4.09, "+1": -1.69, "0": null}, "formation_energy_with_fermi_level_in_mid_gap_eV": 1.43, "growth_for_these_energies": {"favours_the_defect": "most", "chemical_potentials_from_elements_at_0_K_eV": {"Cu": 0.0}, "in_equilibrium_with": ["elemental Cu"]}, "unpaired_electrons": {"+3": 0, "+2": 1, "+1": 0}, "capture_of_a_carrier": {"charge_before": 2, "captures": "electron", "zero_phonon_line_eV": 3.83, "relaxation_energy_eV": 1.49, "mean_phonon_energy_meV": 70, "huang_rhys_factor": null, "classical_barrier_to_nonradiative_capture_eV": 0.92, "emission_peak_if_radiative_eV": 2.34, "emission_width_at_300_K_eV": 0.81}}, "ground_state": {"method": "r²SCAN", "program": "our DFT code", "energy_above_hull_meV_per_atom": 0, "magnetic_order": "none"}, "notes_on_the_results": {"notes": ["By its imaginary polar vibration the perfect crystal would distort at 0 K, and these numbers are for the undistorted form.", "Charges from +3 to −1 were calculated, in a supercell of 96 atoms whose images lie 10.9 Å apart. There, at one mean-value k-point, away from Γ, VASP relaxed 13 defect structures with PBEsol, and then, with r²SCAN, the best at each charge that the defect held. A relaxation stops, often at its first step in the second functional, once it is predicted to gain under 4 meV more in the first or 8 meV in the second, and that gain is counted. One that runs out of steps may have up to 50 meV left. The size correction (after Kumagai and Oba) uses a static permittivity taken as 9 to 59 by axis. In our DFT code's perturbation theory with r²SCAN a polar vibration is imaginary, at 43i cm⁻¹, so the crystal has no static permittivity of its own, and that vibration is taken as real and very soft.", "Aligned by the mean electrostatic potential, HSE06's valence-band top lies 0.92 eV below r²SCAN's, and its conduction-band bottom 0.50 eV above r²SCAN's, whose gap is 4.81 eV with the supercell's settings. Unless it is said below, a deep level stays put while those edges move, so its depth changes by that edge's shift.", "The level (+1/0) isn't settled: at a charge of 0, its electron might trap itself in so polar a crystal, and no distortion that would trap it was calculated. It isn't known whether the defect can turn negative.", "At a charge of +1, it has 4 O at 2.10 to 2.25 Å. At a charge of +2, with one unpaired electron and 70% of the atoms' spin on one Cu, it has 5 O at 2.01 to 2.28 Å. At a charge of +3, it has 4 O at 1.90 to 1.96 Å.", "At a charge of +2 the defect can capture an electron from the conduction-band bottom, which frees 3.83 eV. The atoms then move, by 4.9 amu^½ Å in mass-weighted distance, and give 1.49 eV to phonons, so the emission peaks at 2.34 eV. Of that relaxation, 0.58 eV is the correction for the cell's size, mostly for the ions' polarisation beyond it. The motion and its forces are only those within the cell. By the forces that set off that motion, the phonons' mean energy is 70 meV, and so the Huang–Rhys factor is 21. That makes the band 0.76 eV wide at half its height in the cold, and 0.81 eV at 300 K. The two states' parabolas cross 0.92 eV up, which is the classical barrier to capture without light. Any error in HSE06's gap passes into these energies. Stiff modes rule the phonons' mean energy, and far softer ones the atoms' motion, so that Huang–Rhys factor can't be trusted. This isn't the light of a transition within Cu's own d or f shells, which wasn't calculated. The electron is taken from its band's edge, though by this method it first traps itself in this crystal, by 0.81 eV, which would lower the zero-phonon line by as much. In our tests in GaN, this method's emission peaks were 0.15 to 0.9 eV too low.", "Where Cu has a partly filled d or f shell, its levels are less sure, since r²SCAN misplaces such a shell. That near the valence-band top, and at so high a charge, (+3/+2) may not lie in the gap at all, given the error of the correction for the cell's size.", "These further numbers aren't settled. With a calculated band mass of 0.47 free-electron masses, a hydrogen-like model would bind the electron at a charge of 0 by roughly 0.016 eV.", "These numbers aren't settled, and are only for information. With the Fermi level at the valence-band top, the formation energy came out at 4.53 eV or less at a charge of 0. A bound isn't a run's energy, but that of the next charge with a weakly bound carrier added.", "With the Fermi level less than 2.04 eV above the valence-band top its energy is below zero, so it would form until it had pushed the Fermi level back.", "The level (+3/+2) lies inside r²SCAN's own valence band, and would leave the gap if it moved with that edge to HSE06's. By this method, the last hole at a charge of +3 is bound hardly more deeply, if at all, than one that traps itself in the perfect crystal, which gains 0.97 eV with its self-interaction avoided. So it may belong or pass to the host, and that charge may not be stable. Each charge's spin was chosen at a k-point that splits degenerate levels, and in PBEsol unless another came close there, so a higher one may be the true one. Only its likeliest places were calculated, so a lower one may have been missed. Only the nearest neighbours are listed, so longer bonds may be left out. HSE06 often makes so wide a gap too narrow, by a few tenths of an eV or, in the widest, by over 2 eV, so levels may lie further from one edge or both than is given, and one just inside the true gap may be missed. The edges' error also passes into the formation energies of charged states, and of those with a shallow or localised carrier.", "Another form of this crystal is 2 meV per atom lower, so this one may be unstable to a distortion that this supercell can't hold."]}, "run_times": {"this_property": ["Our DFT code, r²SCAN single point (24 atoms, 36 k-points): 9 s on 4 vCPUs (Intel Xeon 6975P-C).", "Our DFT code, HSE06 single point (24 atoms, 24 k-points): 26 s on 16 vCPUs (AMD EPYC).", "Our DFT code, r²SCAN single point with band energies (24 atoms, 90 k-points, bands at 4 k-points): 14 s on 4 vCPUs (Intel Xeon).", "Our DFT code, r²SCAN DFPT Γ-point phonons, permittivity and Born charges with their ground state (24 atoms, 36 k-points, further k-points of its own for the field's response): 46 s on 16 vCPUs (AMD EPYC).", "pydefect, finite-size charge corrections, 17 runs: 2 to 4 s each on 4 vCPUs, summing to 46 s.", "Its runs, timed or not, include those on the perfect crystal, and any on an element, but not those behind its hull of competing phases."]}}